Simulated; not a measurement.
{"formula": "C13H11N", "space_group": "Pc", "property": "band gap", "method": {"name": "HSE06, without phonons or spin–orbit coupling, but for the values that name the coupling", "program": "dft", "known_error": ""}, "notes": ["Coordinates of k are in the reciprocal axes of the conventional cell."], "values": {"band_gap_eV": 3.08, "gap_type": "direct", "valence_top_at": "zone-boundary point k = (0.5, 0, 0)", "conduction_bottom_at": "zone-boundary point k = (0.5, 0, 0)", "least_direct_gap_eV": 3.08, "band_gap_with_spin_orbit_eV": 3.08}, "structure": {"cell": {"a": 5.694, "b": 7.351, "c": 11.186, "beta": 94.38}, "sites": [["C", "2a", 0, 0.1306, 0], ["C", "2a", 0.0693, 0.1321, 0.8837], ["C", "2a", 0.2808, 0.2169, 0.8592], ["C", "2a", 0.3252, 0.2903, 0.0692], ["C", "2a", 0.3552, 0.2135, 0.7381], ["C", "2a", 0.4098, 0.2988, 0.9566], ["C", "2a", 0.4979, 0.203, 0.4852], ["C", "2a", 0.5549, 0.2874, 0.7026], ["C", "2a", 0.5753, 0.2056, 0.3708], ["C", "2a", 0.6312, 0.2843, 0.5816], ["C", "2a", 0.7889, 0.288, 0.3495], ["C", "2a", 0.8448, 0.3679, 0.5589], ["C", "2a", 0.9229, 0.3694, 0.4442], ["H", "2a", 0.089, 0.4339, 0.4287], ["H", "2a", 0.2365, 0.1416, 0.6736], ["H", "2a", 0.3319, 0.1376, 0.4994], ["H", "2a", 0.4234, 0.3547, 0.1448], ["H", "2a", 0.4688, 0.1416, 0.2981], ["H", "2a", 0.5741, 0.369, 0.9458], ["H", "2a", 0.673, 0.3579, 0.7682], ["H", "2a", 0.8536, 0.2856, 0.2606], ["H", "2a", 0.8374, 0.0631, 0.0194], ["H", "2a", 0.9493, 0.4333, 0.632], ["H", "2a", 0.9622, 0.0649, 0.8124], ["N", "2a", 0.1243, 0.2074, 0.0931]], "relaxed_in": "r²SCAN+rVV10", "starting_structure": "a measured one from the Crystallography Open Database"}, "ground_state": {"method": "r²SCAN+rVV10", "program": "dft", "energy_above_hull_meV_per_atom": 182, "band_gap_eV": 2.45, "magnetic_order": "none"}, "notes_on_the_results": {"notes": ["Spin–orbit coupling doesn't change the gap in r²SCAN on this structure, and so is taken not to change HSE06's.", "The remaining notes are on the crystal's structure and ground state.", "Its volume ends 5% smaller than in the measured structure from which it began. The calculation leaves out thermal and zero-point expansion."]}, "run_times": {"this_property": ["HSE06 single point with band energies (50 atoms, 24 k-points, bands at 5 k-points): 25 s on 16 vCPUs (AMD EPYC).", "r²SCAN single point, 2 runs (50 atoms): 8 s (24 k-points) and 17 s (90 k-points) on 16 vCPUs (AMD EPYC).", "r²SCAN single point with band energies, 2 runs (50 atoms, 24 k-points): 13 s (bands at 19 k-points) and 25 s (bands at 76 k-points) on 16 vCPUs (AMD EPYC).", "r²SCAN+SOC single point with band energies (50 atoms, 24 k-points, with a search for the band edges over many further k-points): 87 s on 16 vCPUs (AMD EPYC).", "Together these used 47 vCPU-minutes.", "Of these, the runs added for a study of the band edges with spin–orbit coupling (methods run: r²SCAN, r²SCAN+SOC) used 40 vCPU-minutes.", "A calculation may also rest on runs that weren't added for it."]}}